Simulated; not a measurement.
{"formula": "Ba3Cu2Cd2Sb4", "space_group": "P-3m1", "property": "electric field gradients and quadrupole couplings", "method": {"name": "r²SCAN+rVV10", "program": "dft", "known_error": "In our tests on 74 crystals, 83 quadrupole couplings of various elements lay typically 10% from the measured ones, and within 25% four times in five, though small ones can be far off."}, "notes": ["The gradients are for atoms at rest. Vzz is the tensor's principal value of largest size. A coupling is the size of eQVzz/h, for the isotope's tabulated quadrupole moment Q (Stone, IAEA, INDC(NDS)-0833, 2021). A site's number counts its element's sites in the structure's order.", "Spin–orbit coupling is left out, which can move the gradients at and beside Sb. In our tests it moved some heavy elements' by next to nothing, and Bi's in Bi₂Se₃ by over half.", "The remaining notes are on the crystal's structure and ground state.", "The ground state's two gaps alone don't show whether spin–orbit coupling has inverted the bands.", "With spin–orbit coupling a gap in r²SCAN+rVV10 is usually too narrow, unless the bands are inverted, so it needn't be nearer the real one than the gap without."], "caution": "The crystal's structure or ground state is in some doubt; see the notes after the results.", "values": {"sites": {"Ba1": {"Vzz_1e21_V_per_m2": -2.53, "asymmetry": 0.0, "isotope": "137Ba", "quadrupole_coupling_size_MHz": 14.5, "highest_NQR_line_MHz": 7.23}, "Ba2": {"Vzz_1e21_V_per_m2": -1.85, "asymmetry": 0.0, "isotope": "137Ba", "quadrupole_coupling_size_MHz": 10.6, "highest_NQR_line_MHz": 5.29}, "Cu": {"Vzz_1e21_V_per_m2": 7.9, "asymmetry": 0.0, "Vzz_axis": "along c", "isotope": "63Cu", "quadrupole_coupling_size_MHz": 42.1, "highest_NQR_line_MHz": 21.0}, "Cd": {"Vzz_1e21_V_per_m2": 3.07, "asymmetry": 0.0}, "Sb1": {"Vzz_1e21_V_per_m2": 0.46, "asymmetry": 0.0, "isotope": "121Sb", "quadrupole_coupling_size_MHz": 6.09, "highest_NQR_line_MHz": 1.83}, "Sb2": {"Vzz_1e21_V_per_m2": -13.3, "asymmetry": 0.0, "isotope": "121Sb", "quadrupole_coupling_size_MHz": 174, "highest_NQR_line_MHz": 52.3}}}, "structure": {"cell": {"a": 4.671, "c": 17.564}, "sites": [["Ba", "1a", 0, 0, 0], ["Ba", "2c", 0, 0, 0.2659], ["Cu", "2d", "1/3", "2/3", 0.1339], ["Cd", "2d", "1/3", "2/3", 0.559], ["Sb", "2d", "1/3", "2/3", 0.3891], ["Sb", "2d", "1/3", "2/3", 0.8671]], "relaxed_in": "r²SCAN+rVV10", "starting_structure": "a calculated one, made by putting other elements into a structure from the Materials Project or the Crystallography Open Database and relaxing it with the learned potential PET-OMat"}, "ground_state": {"method": "r²SCAN+rVV10", "program": "dft", "energy_above_hull_meV_per_atom": 31, "magnetic_order": "none"}, "notes_on_the_results": {"notes": ["By Löwdin's projections, Cu's d orbitals hold 9.81 electrons, and dxy + dx²−y² − (dxz + dyz)/2 − dz² is −0.02, with z along the axis of Vzz. These counts move charge from anions to cations, so they compare only between sites with like neighbours, and to about 0.03 electron. A positive imbalance makes Vzz more positive, but uneven p orbitals, which aren't counted, often outweigh it.", "The remaining notes are on the crystal's structure and ground state.", "In r²SCAN+rVV10, a gap as narrow as this crystal's is often half the real one, or less."]}, "run_times": {"this_property": ["r²SCAN+rVV10 single point with electric field gradients (11 atoms, 144 k-points): 27 s on 4 vCPUs (Intel Xeon).", "r²SCAN+rVV10 single point (11 atoms, 144 k-points): 39 s on 4 vCPUs (Intel Xeon).", "Together these used 4.4 vCPU-minutes."]}}